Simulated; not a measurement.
{"formula": "Cs4SrSn3Se9", "space_group": "R3", "property": "Bader charges", "method": {"name": "r²SCAN+rVV10, with Bader's analysis of the density", "program": "our DFT code", "known_error": "In our tests on over 100 crystals, our DFT code's and VASP's mean charges of an element differed by 0.01 e in the median, and by about 0.3 e at most, in perchlorates, where our DFT code's match a calculation with all the electrons."}, "notes": ["Sites are numbered by element in the order of the structure's list, and are given only where an element's atoms differ by 0.05 e or more.", "A Bader charge is not an oxidation state: in a salt it's usually smaller, and in an alloy it also counts how the atoms share the space.", "Our own script averages the atoms' charges, and gives any maximum of the density on a bond between two like atoms of a non-metal or metalloid to those atoms.", "The values leave out spin–orbit coupling.", "The remaining notes are on the crystal's structure and ground state.", "The gap in r²SCAN+rVV10 is typically 20 to 30% too narrow, by our tests."], "structure": {"cell": {"a": 14.534, "c": 9.732}, "sites": [["Cs", "3a", 0, 0, 0], ["Cs", "9b", 0.0043, 0.5614, 0.3191], ["Sr", "3a", 0, 0, 0.4622], ["Sn", "9b", 0.0149, 0.4426, 0.9172], ["Se", "9b", 0.0268, 0.4331, 0.6545], ["Se", "9b", 0.0312, 0.8372, 0.2918], ["Se", "9b", 0.1719, 0.0545, 0.6874]], "relaxed_in": "r²SCAN+rVV10", "starting_structure": "a measured one from the Crystallography Open Database"}, "values": {"mean_charges_e": {"Cs": 0.8, "Sr": 1.53, "Sn": 1.25, "Se": -0.94}, "charges_of_unlike_sites_e": {"Se1": -0.81, "Se2": -1.01, "Se3": -1.01}, "mean_basin_volumes_Å3": {"Cs": 39.1, "Sr": 20.0, "Sn": 21.3, "Se": 39.2}}, "ground_state": {"method": "r²SCAN+rVV10", "program": "our DFT code", "energy_above_hull_meV_per_atom": 0, "magnetic_order": "none"}, "run_times": {"this_property": ["Our DFT code, r²SCAN+rVV10 single point with Bader charges (17 atoms, 80 k-points): 26 s on 16 vCPUs (AMD EPYC)."]}}